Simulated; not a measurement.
{"formula": "Rb2TlNpS4", "space_group": "P2/m", "property": "magnetic ground state among collinear orders", "method": {"name": "r²SCAN+rVV10", "program": "dft", "known_error": "On compounds of Ce, Yb and the actinides in our tests, it told rightly whether a magnet has a net moment or is an antiferromagnet in 29 of 41, and gave moments to 30 of 43 that have no magnetic order."}, "notes": ["The moments are spins alone, and a site's is that within a sphere whose radius is about 0.4 of its atom's shortest bond.", "A label such as S1 counts that element's sites, in the structure's order.", "The values with spin–orbit coupling rest on a further run, with no atom moved and the spins started along c. All the others leave it out. A small change in an actinide's spin doesn't show that the coupling matters little.", "A partly filled 5f shell has several states in r²SCAN, and a calculation can end in one that is up to 0.1 eV per atom above the lowest, with another gap and another ranking of the magnetic orders.", "The moments on neptunium are the spins alone, without the orbital moment, which opposes the spin and is usually as large or larger. The real moments on neptunium, and their order, may be quite different, or they may vanish.", "The fillings of the 5f orbitals in these states weren't compared, so some of the difference between them may not be a coupling of the spins.", "r²SCAN puts the filled 5f levels of neptunium too high and the empty ones too low, so the real gap may be much wider than r²SCAN's."], "caution": "Some of these results are doubtful; see the notes after them.", "structure": {"cell": {"a": 7.55, "b": 4.146, "c": 7.806, "beta": 107.72}, "sites": [["Rb", "1a", 0, 0, 0], ["Rb", "1e", 0.5, 0.5, 0], ["Tl", "1f", 0, 0.5, 0.5], ["Np", "1g", 0.5, 0, 0.5], ["S", "2m", 0.2825, 0, 0.6931], ["S", "2n", 0.2958, 0.5, 0.3054]], "relaxed_in": "r²SCAN+rVV10", "starting_structure": "a calculated one from the Alexandria database"}, "values": {"magnetic_order": "antiferromagnetic", "kind_of_order_is_decided_in_this_method": true, "net_moment_μB_per_formula_unit": 0.0, "site_moments_μB": {"Np": [2.61, -2.61], "S1": [0.16, -0.16], "S2": [0.1, -0.1]}, "with_spin_orbit": {"sizes_of_spin_moments_μB": {"Np": 2.41, "S": 0.11}}, "without_it_on_the_same_k_points": {"sizes_of_spin_moments_μB": {"Np": 2.61, "S": 0.13}}, "list_of_orders": [{"order": "the ground state's order (spins opposed in none of the Np–Np pairs at 4.15 Å, all at 7.61 Å and all at 7.80 Å)", "energy_meV_per_magnetic_atom": -24}, {"order": "spins opposed in none of the Np–Np pairs at 4.15 Å, all at 7.61 Å and none at 7.80 Å", "energy_meV_per_magnetic_atom": -24}, {"order": "spins opposed in none of the Np–Np pairs at 4.15 Å, none at 7.61 Å and all at 7.80 Å", "energy_meV_per_magnetic_atom": -0.2}, {"order": "parallel spins", "energy_meV_per_magnetic_atom": 0}, {"order": "spins opposed in all of the Np–Np pairs at 4.15 Å, none at 7.61 Å and none at 7.80 Å", "energy_meV_per_magnetic_atom": 48}]}, "ground_state": {"method": "r²SCAN+rVV10", "program": "dft", "energy_above_hull_meV_per_atom": 70}, "notes_on_the_results": {"notes": ["By their coarse meshes of k-points, the list's energies can be several meV off.", "Spins are parallel out to 4.15 Å, and opposed in all of the Np–Np pairs at 7.55 Å and in all at 7.81 Å. The spins form alternating (1 0 −1) layers, 6.2 Å apart.", "This is the lowest state found from nine collinear starts. The list's distances and energies, per Np, are from rougher runs with fewer k-points, on the structure relaxed from parallel spins. With the two compared states relaxed and with the full k-points, this state lies 29 meV per Np below parallel spins. The list leaves out further states, from +48 up."]}}